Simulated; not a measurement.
{"formula": "SrMg3SiN4", "space_group": "I4_1/a", "property": "point defect", "of": {"defect": "Li on Mg's site", "site": ["Mg", "16f", 0.0213, 0.4104, 0.5604]}, "method": {"name": "r²SCAN supercell at one k-point, searched from several starting structures in PBEsol, corrected for its size, and set against HSE06's band edges", "program": "VASP 6.6.1, with our DFT code for the band edges and the permittivity, and pydefect 0.10.1 for the correction", "known_error": "Twenty-four acceptors' levels were 0.26 eV from measured ones on average, and mostly too deep, and localised holes were up to 0.8 eV too deep; formation energies were 0.5 eV off for Schottky and Frenkel pairs, nearly all in halides, and a like calculation of neutral oxygen vacancies was 0.8 eV off."}, "notes": ["The remaining notes are on the crystal's structure and ground state.", "The gap in r²SCAN is typically 20 to 30% too narrow, by our tests."], "caution": "Some of these results are doubtful; see the notes after them.", "structure": {"origin_choice": 2, "cell": {"a": 11.519, "c": 13.543}, "sites": [["Sr", "16f", 0.2393, 0.0113, 0.3248], ["Mg", "16f", 0.0032, 0.3898, 0.8204], ["Mg", "16f", 0.0213, 0.4104, 0.5604], ["Mg", "16f", 0.0264, 0.4044, 0.0621], ["Si", "16f", 0.0358, 0.427, 0.3064], ["N", "16f", 0.0436, 0.096, 0.4171], ["N", "16f", 0.0531, 0.0767, 0.2001], ["N", "16f", 0.0804, 0.0749, 0.6856], ["N", "16f", 0.0934, 0.086, 0.9485]], "relaxed_in": "r²SCAN", "starting_structure": "a measured one from the Crystallography Open Database"}, "values": {"host_band_gap_eV": 3.76, "stable_charges": [0, -1], "further_charges_may_be_stable": true, "transition_levels": [{"charges": "0/-1", "above_valence_band_eV": 0.67, "below_conduction_band_eV": 3.09, "kind": "hole localised at the defect"}], "formation_energy_with_fermi_level_at_valence_band_top_eV": {"0": 1.53, "-1": 2.2}, "formation_energy_with_fermi_level_in_mid_gap_eV": 0.32, "growth_for_these_energies": {"favours_the_defect": "most", "chemical_potentials_from_elements_at_0_K_eV": {"Li": -0.39, "Mg": -0.91}, "in_equilibrium_with": ["N₂ gas at 1000 K and 1 bar", "solid Li₅SiN₃ from our own calculations", "solid Li₄Sr₃Si₂N₆ from the Materials Project"]}, "unpaired_electrons": {"0": 1, "-1": 0}, "capture_of_a_carrier": {"charge_before": 0, "captures": "electron", "zero_phonon_line_eV": 3.09, "relaxation_energy_eV": 0.63, "mean_phonon_energy_meV": 68, "huang_rhys_factor": 9.2, "classical_barrier_to_nonradiative_capture_eV": 2.43, "emission_peak_if_radiative_eV": 2.46, "emission_width_at_300_K_eV": 0.52}}, "ground_state": {"method": "r²SCAN", "program": "our DFT code", "energy_above_hull_meV_per_atom": 0, "magnetic_order": "none"}, "notes_on_the_results": {"notes": ["Charges from +1 to −1 were calculated, in a supercell of 72 atoms whose images lie 10.6 Å apart. There, at one mean-value k-point, away from Γ, VASP relaxed ten defect structures with PBEsol, and then, with r²SCAN, the best at each charge that the defect held. A relaxation stops, often at its first step in the second functional, once it is predicted to gain under 4 meV more in the first or 8 meV in the second, and that gain is counted. One that runs out of steps may have up to 50 meV left. The size correction (after Kumagai and Oba) uses a static permittivity of 16.7 to 17.1 by axis. Of three sites it is on the one that is lowest at a charge of −1, by 0.17 and 0.30 eV in PBEsol. Its other charges were started only there, and on another site its levels may differ.", "Aligned by the mean electrostatic potential, HSE06's valence-band top lies 0.59 eV below r²SCAN's, and its conduction-band bottom level with r²SCAN's, whose gap is 3.17 eV with the supercell's settings. Unless it is said below, a deep level stays put while those edges move, so its depth changes by that edge's shift.", "At the level (0/−1) the hole is localised on and around one N (one with 1 Li, 2 Mg, 1 Si and 2 Sr neighbours). Its energy is taken from the orbital that it empties, in the distorted cell with that orbital filled, since r²SCAN would spread it out, and moves with the valence-band top from r²SCAN to HSE06. It isn't known whether the defect can turn positive, since no starting structure put a second hole into the first one's distortion.", "At a charge of −1, it has 4 N at 1.97 to 2.26 Å, where Mg had 4 N at 2.00 to 2.18 Å. At a charge of 0 the defect has the localised hole. 41% of its orbital is on one N, with 28% on another N nearby. The first N's bond to Si, of 1.77 Å, hardly changes, its bond to Li, of 1.97 Å, lengthens by 0.09 Å, its 2 bonds to Mg, of 2.06 Å, lengthen by between 0.02 and 0.05 Å, and its 2 bonds to Sr, of 2.60 to 2.92 Å, lengthen by between 0.03 and 0.11 Å.", "At a charge of 0 the defect can capture an electron from the conduction-band bottom, which frees 3.09 eV. The atoms then move, by 1.5 amu^½ Å in mass-weighted distance, and give 0.63 eV to phonons, so the emission peaks at 2.46 eV. Of that relaxation, 0.28 eV is the correction for the cell's size, mostly for the ions' polarisation beyond it. The motion and its forces are only those within the cell. By the forces that set off that motion, the phonons' mean energy is 68 meV, and so the Huang–Rhys factor is 9.2. That makes the band 0.49 eV wide at half its height in the cold, and 0.52 eV at 300 K. The two states' parabolas cross 2.4 eV up, which is the classical barrier to capture without light. Any error in HSE06's gap passes into these energies. Stiff modes rule the phonons' mean energy, so the Huang–Rhys factor is a lower bound. In our tests in GaN, this method's emission peaks were 0.15 to 0.9 eV too low.", "By this method a hole also traps itself in the perfect crystal, by perhaps 0.16 eV, so no more than the rest of its depth binds it to the defect.", "N₂ is taken as no richer than at 1000 K and 1 bar, and all else is at 0 K. With the Fermi level less than 1.56 eV below the conduction-band bottom its energy is below zero, so it would form until it had pushed the Fermi level back.", "Only the nearest neighbours are listed, so longer bonds may be left out. HSE06 often makes so wide a gap too narrow, by a few tenths of an eV or, in the widest, by over 2 eV, so levels may lie further from one edge or both than is given, and one just inside the true gap may be missed. The edges' error also passes into the formation energies of charged states, and of those with a shallow or localised carrier."]}, "run_times": {"this_property": ["Our DFT code, r²SCAN single point (72 atoms, 16 k-points): 28 s on 4 vCPUs (Intel Xeon 6975P-C).", "Our DFT code, HSE06 single point with band energies (72 atoms, 2×2×2 k-mesh, bands at 2 k-points): 3.5 min on 32 vCPUs (AMD EPYC).", "Our DFT code, r²SCAN single point with band energies (72 atoms, 3×3×3 k-mesh, bands at 4 k-points): 13 s on 16 vCPUs (AMD EPYC).", "Our DFT code, r²SCAN DFPT Γ-point phonons, permittivity and Born charges with their ground state (72 atoms, 16 k-points, further k-points of its own for the field's response): 5.7 min on 16 vCPUs (AMD EPYC).", "pydefect, finite-size charge corrections, 18 runs: 2 to 3 s each on 4 vCPUs (AMD EPYC), summing to 41 s.", "Its runs, timed or not, include those on the perfect crystal, and any on an element, but not those behind its hull of competing phases."]}}